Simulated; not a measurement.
{"formula": "DyRhIn", "space_group": "P-62m", "property": "orbital make-up of the electronic states", "method": {"name": "r²SCAN, with Löwdin's projections of the states", "program": "our DFT code", "known_error": "In our tests on 61 crystals, our DFT code and VASP agreed within 0.05 eV on a centre and 1 point on a share nine times in ten, but another choice of orbitals often changes a share by 10 to 60% of itself, and typically moves a centre by 0.1 eV, or by 0.3 for an early metal's d and 0.7 for a metal's p."}, "notes": ["Our DFT code projects the states on free atoms' orbitals, made orthogonal by Löwdin's method, and our own script averages over energy, so counts and shares are approximate.", "A shell's centre is the mean energy of the middle 80% of its filled states, over all its element's atoms, and its marks are the means around their 10% and 90% points. Its count includes its share of the bonds, so a formally empty shell has one too.", "Energies are from the Fermi level, and states are counted down to −12 eV, or −17 for Dy 5d, In 5s and In 5p. A shell may have gaps between its marks, so its centre is a mean and needn't be a level. Weight in a distant band can pull a mark far out, and the centre too.", "Densities of states are of both spins, and are converged to about 5%, except beside narrow peaks and in dips. Those at the Fermi level are averaged over about 0.1 eV, so beside a steep edge they take in its tail.", "The rest of the states lies in shells that aren't named, such as most elements' outer s, or in no orbital, as between the atoms. Most metals' empty p shells aren't projected on, so their neighbours' counts and shares take in part of that weight.", "The d shell of Dy is wide enough to take in part of the neighbours' states, so its weight in the filled states and at the Fermi level can be too high.", "These states are calculated without spin–orbit coupling, which would split In 5p.", "The remaining notes are on the crystal's structure and ground state.", "A real form can lie above another if it is made at high pressure or temperature. DFT can also misrank two forms, as r²SCAN puts rutile above anatase, and hcp Co above bcc.", "Dy is calculated as trivalent, with its 4f electrons held in the core, so their moment and levels are left out. Its PAW file is pslibrary's, regenerated with an added f projector that was set by agreement with VASP."], "caution": "The crystal's structure or ground state is in some doubt; see the notes after the results.", "values": {"filled_shells": {"Dy 5d": {"electrons_per_atom": 2.0, "centre_eV": -2.38, "lower_mark_eV": -5.4, "upper_mark_eV": -0.4}, "Rh 4d": {"electrons_per_atom": 8.5, "centre_eV": -2.25, "lower_mark_eV": -3.4, "upper_mark_eV": -1.2}, "In 5s": {"electrons_per_atom": 1.1, "centre_eV": -6.01, "lower_mark_eV": -7.8, "upper_mark_eV": -2.1}, "In 5p": {"electrons_per_atom": 2.1, "centre_eV": -2.64, "lower_mark_eV": -5.4, "upper_mark_eV": -0.4}}, "states_at_the_fermi_level_per_eV_per_atom": 0.59, "mean_states_per_eV_per_atom_in_ranges_from_the_fermi_level": {"−1.5 to 0 eV": 0.61, "−0.3 to 0 eV": 0.58, "0 to 0.3 eV": 0.58, "0 to 1.5 eV": 0.51}, "shares_at_the_fermi_level_percent": {"Dy 5d": 35, "In 5p": 31, "Rh 4d": 24, "In 5s": 2, "the rest": 8}, "states_at_the_fermi_level_per_eV_per_atom_of_its_element": {"Dy 5d": 0.62, "Rh 4d": 0.42, "In 5s": 0.038, "In 5p": 0.54}}, "structure": {"cell": {"a": 7.469, "c": 3.9}, "sites": [["Dy", "3f", 0.4068, 0, 0], ["Rh", "1a", 0, 0, 0], ["Rh", "2d", "1/3", "2/3", 0.5], ["In", "3g", 0.7437, 0, 0.5]], "relaxed_in": "r²SCAN", "starting_structure": "a measured one from the Crystallography Open Database"}, "ground_state": {"method": "r²SCAN", "program": "our DFT code", "energy_above_hull_meV_per_atom": 6, "magnetic_order_without_4f_moments": "none"}, "notes_on_the_results": {"notes": ["Within 1.5 eV of the Fermi level the density of states, per eV and atom and averaged over about 0.1 eV, is highest (0.89) at +0.40 eV. It stays above half of that from −0.68 to +0.83 eV. Within 1.5 eV of the Fermi level it is lowest (0.25) at the upper end of that range.", "The remaining notes are on the crystal's structure and ground state.", "The crystal lies 6 meV per atom above another structure of this formula, one built by analogy with a form of LuRhIn, in space group Pnma."]}, "run_times": {"this_property": ["Our DFT code, r²SCAN single point with density of states (9 atoms, 324 k-points, 1,700-point k-mesh for the density of states): 25 s on 16 vCPUs (AMD EPYC)."]}}